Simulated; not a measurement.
{"step": "Al(C2H5)3F* + ZrF3* → Al(C2H5)2F* + Zr(C2H5)F3*", "face": "D0₂₃-ZrAl₃(110)", "about": "Part of a network of reactions for the thermal atomic layer deposition of ZrAl3 on itself. The slab was cut from the crystal at rev-vdW-DF2's lattice (a = 4.007, c = 17.296 Å), and is 8.6 Å thick, with its lowest 57% of atoms held and Al outermost. In rev-vdW-DF2 it had the lowest surface energy of 26 endings of 5 low-index faces that aren't polar, each in its smallest cell, at chemical potentials midway between those of the film's equilibria with its two neighbouring solids. In rev-vdW-DF2's tests of this slab with Cl, CO and an adatom, a finer k-mesh than the energies' moved an energy of adsorption by up to 0.03 eV (1.9%), a wider cell (where the site was the same) by 0.01 eV (0.7%), and more held layers by 0.05 eV (3.6%), where the percentages are of those energies' mean size. The film is taken to be this form of the crystal, though it may grow in another, or be amorphous.", "method": "Plane-wave PAW DFT in our DFT code. rev-vdW-DF2 made the structures and vibrations, from starts that learned potentials proposed, and r²SCAN+rVV10, optB88-vdW and RPBE are single points on those structures. optB88-vdW is close kin to rev-vdW-DF2, so their agreement shows little, and RPBE has no dispersion, so it binds large fragments too weakly. A star marks what is adsorbed. Each fragment is alone in its cell on a clean face, where a film that grows is crowded and rough. Energies are electronic, with no zero-point energy unless they say so. The slab is Al110Zr30, with its lowest 80 atoms held, in a cell of 2.45 nm² by 27.5 Å, with a dipole correction. Its k-mesh is 2×2 shifted for structures and 2×2 shifted for energies, which are extrapolated from a Gaussian smearing of 0.2 eV. Each energy had a search for lower electronic states. rev-vdW-DF2's also tested for a magnet, and the other methods have spin only where it found one. Wavenumbers are with the slab held still, so by the reduced mass the stretch of a bond to one of its atoms is too low, by up to about half where that atom is much the lighter. Reactants and products are each at their lowest found, and apart, from runs that aren't among those timed here. Atoms count as bonded within 1.22 times the sum of their covalent radii plus 0.1 Å, and hollows of different stacking aren't told apart.", "search": "The learned potential PET-MAD began 36 scans and 80 guesses with the bonds half made, and refined the lowest, which it also tried at 24 other places. Another learned potential climbed from 32 copies of the lowest tops. DFT tried 3 of the lowest paths, and a lower one may exist. Moves between sites and conformers are taken to be faster than the step. One calculator jumped between all these structures, which is the likely cause of any warning on its trajectory's energy.", "known_errors": ["Against 15 barriers of small molecules on Ru, Rh, Ir and NiAl, derived from measurements (three are those of functionals that match molecular beams, one of them RPBE), the mean absolute error was 0.41 eV (46% of the mean size) in rev-vdW-DF2, 0.50 (55%) in r²SCAN+rVV10, 0.35 (39%) in optB88-vdW and 0.16 (18%) in RPBE. On average rev-vdW-DF2 put the 7 from the gas 0.56 eV (77%) too low, the 5 splittings on the surface 0.29 eV (31%) too low and the 3 recombinations 0.28 eV (22%) too high. In rev-vdW-DF2, 29 differences between them of over 0.2 eV (0.87 on average) were 58% off, and 86% had the right sign. So rev-vdW-DF2 missed our pass mark (0.2 eV and 25%, with differences under 50% off and 85% right in sign). RPBE met it. Trends between faces are barely tested. No measured case had a halogen, a precursor or a large ligand, or was on Mo or a silicide.", "In all 26 whole reactions that were checked against tabulated enthalpies (of metal halides, carbonyls and RuO₄), all four methods put the way from the gaseous precursor to the film too far uphill, by a mean 1.6 to 1.9 eV a molecule (47% to 57% of the mean size). Their spread doesn't show this error, and how it's shared among the steps is unknown.", "A random 162 steps were searched again on PET-MAD alone, about three times as hard and from another seed. In rev-vdW-DF2 its top was over 0.1 eV lower (about 14% of a typical barrier) in 24, and that much higher in 11. Only 10 of the lower ones were converged saddles that lead to the products, and those were at most 0.5 eV lower.", "As a test of the program alone, VASP made r²SCAN+rVV10 single points on the same structures for 1099 steps of smaller fragments without spin. Its barriers differed from our DFT code's by a mean 0.004 eV (0.6% of their mean size), and by at most 0.03."], "outcome": "On the lowest proposed path DFT couldn't converge this step's saddle, so the barrier is only an estimate, which may be too high or too low. The top is no stationary point: DFT relaxed it with its reacting coordinates held where PET-MAD's path was highest, and with springs on any other bond within the adsorbate that was about to part. ", "reaction_energy_eV": {"rev-vdW-DF2": -0.95, "r²SCAN+rVV10": -1.11, "optB88-vdW": -0.8, "RPBE": -0.47, "range": "0.64 eV, 77% of their mean size (0.31 eV without RPBE)", "signs": "agree"}, "in_rev-vdW-DF2": {"apart": {"Al(C2H5)3F*": "C to 1 Al; F to 1 Al", "ZrF3*": "Zr to 5 Al; F to 1 Al (×2)", "Al(C2H5)2F*": "Al to 2 Al and 1 Zr; C to 1 Al; F to 1 Al", "Zr(C2H5)F3*": "Zr to 4 Al and 1 Zr; C to 1 Al; F to 1 Al (×3)"}, "at_the_top": {"bonds_to_the_slab_Å": {"F23–Al(s)": [1.92], "Zr24–Zr(s)": [2.98], "Zr24–Al(s)": [3.02, 3.02, 3.04, 3.06], "F25–Al(s)": [1.89], "F26–Al(s)": [1.89], "F27–Al(s)": [1.92]}, "own_bonds_Å": {"Al1–C2": 1.95, "C2–C5": 1.54, "C9–C12": 1.54, "Al1–C16": 1.95, "C16–C19": 1.54, "Al1–F23": 1.74, "C9–Zr24": 2.25, "C12–Zr24": 2.7, "H14–Zr24": 2.35, "Zr24–F25": 2.15, "Zr24–F26": 2.13, "Zr24–F27": 2.12}, "bader_charge_e": -1.56, "bader_charges_e": {"Al1": 2.26, "C2": -0.71, "C5": 0.03, "C9": -0.44, "C12": -0.02, "C16": -0.71, "C19": 0.03, "F23": -0.98, "Zr24": 1.71, "F25": -0.87, "F26": -0.87, "F27": -0.87}, "work_function_eV": {"clean": 4.21, "with_it": 3.59}, "d_band_centre_of_the_bonded_atoms_when_clean_eV": 1.24, "largest_move_of_a_slab_atom_Å": 0.19, "wavenumbers_cm-1": "52i 24 29 36 46 47 56 68 75 92 103 117 123 123 141 143 150 168 174 203 207 210 237 264 269 273 283 297 315 383 404 409 463 511 554 558 606 659 663 847 872 892 915 932 942 958 979 990 1076 1179 1181 1186 1207 1213 1366 1370 1370 1388 1389 1391 1410 1442 1443 1454 1455 1472 2710 2910 2912 2920 2925 2937 2947 2950 2954 2979 2984 2984 2989 3006 3030", "structure_Å": "Al1 0.00 0.00 3.47; C2 1.50 0.93 4.31; H3 2.26 0.17 4.55; H4 1.15 1.30 5.29; C5 2.12 2.06 3.48; H6 2.96 2.54 4.00; H7 2.49 1.70 2.51; H8 1.39 2.86 3.26; C9 -2.11 2.95 2.65; H10 -1.02 2.90 2.54; H11 -2.52 1.93 2.64; C12 -2.53 3.69 3.93; H13 -1.78 3.62 4.73; H14 -2.64 4.80 3.80; H15 -3.50 3.35 4.30; C16 -1.27 -1.39 3.98; H17 -1.33 -1.46 5.08; H18 -0.82 -2.36 3.66; C19 -2.67 -1.23 3.36; H20 -3.32 -2.09 3.60; H21 -3.17 -0.32 3.71; H22 -2.62 -1.17 2.26; F23 -0.37 0.64 1.89; Zr24 -2.78 4.73 1.46; F25 -3.15 6.85 1.67; F26 -0.78 5.45 1.65; F27 -4.76 4.10 1.86; Al(s) -0.32 0.56 -0.02; Zr(s) -2.89 4.55 -1.51; Al(s) -5.21 3.53 0.09; Al(s) -2.80 2.07 -0.06; Al(s) -3.03 7.27 -0.17; Al(s) -0.43 5.68 -0.19"}}, "notes": ["Whatever has over nine atoms other than H is in a wider cell than the rest. Each energy is taken against its own cell's clean slab."], "run_times": ["a search for a fragment's poses with the learned potential PET-MAD (163 atoms): 1,690 s on 16 vCPUs (AMD EPYC).", "a search for a step's saddles with the learned potential PET-MAD (167 atoms): 9,655 s on 16 vCPUs (AMD EPYC).", "rev-vdW-DF2 search for a saddle and its ends in our DFT code, with the learned potential PET-MAD choosing the steps (167 atoms): 5,640 s on 16 vCPUs (Intel Xeon).", "rev-vdW-DF2 relaxation of a slab in our DFT code (140 atoms): 65 s on 16 vCPUs (AMD EPYC).", "rev-vdW-DF2 single point on a slab in our DFT code, with a search for lower electronic states, 3 runs (140 to 167 atoms): 54 to 502 s each on 16 vCPUs (AMD EPYC, Intel Xeon).", "r²SCAN+rVV10 single point on a slab in our DFT code, with a search for lower electronic states, 2 runs (140 to 167 atoms): 155 to 318 s each on 16 vCPUs (AMD EPYC, Intel Xeon).", "optB88-vdW single point on a slab in our DFT code, with a search for lower electronic states, 2 runs (140 to 167 atoms): 57 to 87 s each on 16 vCPUs (AMD EPYC, Intel Xeon).", "RPBE single point on a slab in our DFT code, with a search for lower electronic states, 2 runs (140 to 167 atoms): 33 to 55 s each on 16 vCPUs (AMD EPYC).", "searches for saddles and their ends with a learned potential, and not DFT (167 atoms): 32 s on one shared H100.", "rev-vdW-DF2 force constants of an adsorbate by finite differences in our DFT code, 5 runs (167 atoms): 1,094 to 4,326 s each on 16 vCPUs (AMD EPYC, Intel Xeon)."]}